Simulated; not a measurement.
{"formula": "TaRuB", "space_group": "Pbam", "property": "relaxed structure and formation energy", "method": {"name": "r²SCAN", "program": "our DFT code", "known_error": "On alloys and other crystals with few anions or none in our tests, it missed measured formation enthalpies by 0.05 eV per atom and volumes by 1.5% on average. Its competing phases and elements may have used one too. Put on one zero, their energies agreed within 0.13 meV per atom in nine of ten, but about one magnetic run in fifty ended in another state."}, "notes": ["A learned potential took the relaxation's first steps, and DFT finished it. No distortion of lower symmetry was looked for, except any that an order of spins or orbitals brings, so the crystal may be unstable against one.", "The values with spin–orbit coupling rest on a further run, with no atom moved. All the others leave it out.", "The hull is built from a list of measured and predicted phases of these elements, in the same method. Most of those were relaxed by a learned potential and then loosely by DFT, which in a few left the potential's cell as it was.", "In our tests the cohesive energies of 22 transition metals missed by 0.4 eV per atom on average, and a compound carries its elements' errors in proportion.", "The states at the Fermi level are averaged over about 0.1 eV.", "A label such as Ta1 counts that element's sites, in the structure's order.", "The formation energy is relative to bcc Ta, hcp Ru and α-rhombohedral B."], "values": {"formation_energy_eV_per_atom": -0.685, "energy_above_hull_meV_per_atom": 0, "cohesive_energy_eV_per_atom": 7.5, "band_gap_eV": 0.0, "states_at_fermi_level_per_eV_per_atom": 0.51, "unenhanced_sommerfeld_coefficient_mJ_per_K2_per_mol_of_atoms": 1.2, "density_g_per_cm3": 13.43, "volume_Å3_per_atom": 12.06, "magnetic_order": "none", "formation_energy_with_spin_orbit_eV_per_atom": -0.686, "band_gap_with_spin_orbit_eV": 0.0, "states_at_fermi_level_with_spin_orbit_per_eV_per_atom": 0.51, "dimensions_of_bonding": 3, "is_polar": false, "nearest_neighbours_Å": {"B–B": 1.86, "Ru–B": 2.21, "Ta–B": 2.32}, "neighbours": {"Ta1": "6 B (2 at 2.32 and 4 at 2.37 Å), 4 Ru (2 at 2.72 and 2 at 2.73 Å) and 6 Ta at 2.96 to 3.17 Å", "Ta2": "4 B (2 at 2.42, 1 at 2.71 and 1 at 2.72 Å, the nearest two 80° apart), 8 Ru at 2.76 to 2.88 Å and 4 Ta (2 at 3.11, 1 at 3.17 and 1 at 3.24 Å)", "Ta3": "5 B (2 at 2.35, 2 at 2.37 and 1 at 2.67 Å), 6 Ru (2 at 2.74, 2 at 2.77 and 2 at 2.85 Å) and 6 Ta at 3.00 to 3.57 Å", "Ru1 and Ru3": "3 B at 2.21 to 2.44 Å, 6 Ta at 2.73 to 2.86 Å and 5 Ru at 2.71 to 3.11 Å", "Ru2": "3 B (2 at 2.21 and 1 at 2.52 Å, the nearest two 89° apart), 5 Ru at 2.71 to 3.11 Å and 6 Ta (2 at 2.72, 2 at 2.78 and 2 at 2.88 Å)", "B1": "6 Ru (4 at 2.21 and 2 at 2.23 Å) and 3 Ta (1 at 2.67, 1 at 2.71 and 1 at 2.72 Å) [BRu₆Ta₃ tricapped trigonal prism]", "B2": "2 B at 1.86 and 1.88 Å (119° apart), 6 Ta (2 at 2.32, 2 at 2.35 and 2 at 2.37 Å) and 1 Ru at 2.44 Å", "B3": "1 B at 1.86 Å, 6 Ta (4 at 2.37 and 2 at 2.42 Å) and 2 Ru at 2.42 and 2.52 Å"}, "lowest_mixture_of_other_formulas": [{"formula": "Ta7Ru6B8", "space_group": "P6/m", "share_of_atoms": 0.636, "formation_energy_eV_per_atom": -0.707, "structure_is_from": "the Materials Project"}, {"formula": "Ta3Ru5B2", "space_group": "P4/mbm", "share_of_atoms": 0.303, "formation_energy_eV_per_atom": -0.583, "structure_is_from": "the Materials Project"}, {"formula": "TaB", "space_group": "Cmcm", "share_of_atoms": 0.061, "formation_energy_eV_per_atom": -0.884, "structure_is_from": "the Materials Project"}], "energy_above_that_mixture_meV_per_atom": -5}, "structure": {"cell": {"a": 8.966, "b": 15.577, "c": 3.11}, "sites": [["Ta", "4g", 0.0144, 0.0945, 0], ["Ta", "4g", 0.1872, 0.7032, 0], ["Ta", "4g", 0.199, 0.4953, 0], ["Ru", "4h", 0.0159, 0.5947, 0.5], ["Ru", "4h", 0.0617, 0.235, 0.5], ["Ru", "4h", 0.2211, 0.8557, 0.5], ["B", "4g", 0.1088, 0.3322, 0], ["B", "4h", 0.1048, 0.9972, 0.5], ["B", "4h", 0.2141, 0.0989, 0.5]], "relaxed_in": "r²SCAN", "before_relaxation": {"source": "a calculated one from the Materials Project", "space_group": "Pbam", "cell": {"a": 8.981, "b": 15.61, "c": 3.107}, "sites": [["Ta", "4g", 0.0144, 0.0945, 0], ["Ta", "4g", 0.1874, 0.703, 0], ["Ta", "4g", 0.1992, 0.4953, 0], ["Ru", "4h", 0.0157, 0.5947, 0.5], ["Ru", "4h", 0.0613, 0.2352, 0.5], ["Ru", "4h", 0.2211, 0.8556, 0.5], ["B", "4g", 0.1089, 0.3322, 0], ["B", "4h", 0.1045, 0.9975, 0.5], ["B", "4h", 0.2139, 0.0986, 0.5]]}}, "notes_on_the_results": {"notes": ["Only estimates put some other structures of this formula higher, so one may still be lower. They rest partly on a stored DFT result in ABINIT's r²SCAN, shifted by a fit to the scale of our DFT code's r²SCAN, and partly on a structure that a learned potential relaxed, and DFT didn't. The nearest are in space groups Pmma and P-62m, and are estimated to lie about 25 and 70 meV per atom higher.", "The relaxed crystal is itself among the listed phases, one from the Materials Project, and the Materials Project or the COD lists a sample in its space group.", "No lower state came from starting with parallel or opposed spins."]}, "run_times": {"relaxation_and_ground_state": ["The learned potential PET-MAD, first guess at the structure, which DFT may not use (36 atoms): 12 s on 4 vCPUs (AMD EPYC).", "Our DFT code, r²SCAN single point (36 atoms, 20 k-points, spin-polarised): 57 s on 4 vCPUs (AMD EPYC).", "Our DFT code, r²SCAN single point, 14 runs: from 11 s (36 atoms, 84 k-points, light settings) to 68 s (72 atoms, 48 k-points, spin-polarised, light settings) on 16 vCPUs (AMD EPYC), summing to 7.4 min.", "Our DFT code, r²SCAN relaxation (36 atoms, 96 k-points, 8 steps): 42 s on 16 vCPUs (AMD EPYC).", "Our DFT code, r²SCAN single point with band energies (36 atoms, 108 k-points, bands at 126 k-points): 56 s on 16 vCPUs (AMD EPYC).", "Our DFT code, r²SCAN single point with density of states (36 atoms, 40 k-points, 320-point k-mesh for the density of states): 31 s on 16 vCPUs (AMD EPYC).", "Our DFT code, r²SCAN+SOC single point with density of states (36 atoms, 40 k-points, 320-point k-mesh for the density of states): 2.4 min on 16 vCPUs (AMD EPYC).", "Together these used 3.3 vCPU-hours."]}}